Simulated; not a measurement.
{"formula": "Cs2NaBiCl6", "space_group": "Fm-3m", "property": "an insulator's optical gap, which is its quasiparticle gap less the exciton's binding", "method": {"name": "G₀W₀ with the Bethe–Salpeter equation, starting from the crystal as relaxed in r²SCAN+rVV10", "program": "dft", "as_run": ["Optical gap by G₀W₀ and the Bethe–Salpeter equation, in the DFT code, from r²SCAN's states on its structure from r²SCAN+rVV10. Spin–orbit coupling, phonons and the ions' screening are left out."], "by_quantity": ["optical gap: G₀W₀ and the Bethe–Salpeter equation, for the lowest exciton, which may be dark or indirect; estimated for the indirect exciton, with the direct one at 5.34 eV"], "in_general": "The lowest singlet exciton's binding energy is taken off G₀W₀'s gap from r²SCAN, which copper can make 1 eV too low. Spin–orbit coupling, phonons and the ions' screening are left out. The result missed 45 measured optical gaps above 3 eV by 0.4 eV on average, against HSE06's 0.8. It was 0.3 eV too high in d⁰ and f⁰ oxides under 5 eV, probably partly because our basis is incomplete, and averaged 0.3 too low above 5 eV. The DFT code calculates the quasiparticle levels and solves the equation. Our own scripts extrapolate both in k-points and basis, subtract the binding from the gap, and use the Wannier–Mott formula for an exciton that is too wide.", "caveats": ["No parameter was fitted to measurement, but r²SCAN is G₀W₀'s usual start here because it came nearest to measured gaps in tests, which may have included this crystal."]}, "notes": ["Optical gap by G₀W₀ and the Bethe–Salpeter equation, in the DFT code, from r²SCAN's states on its structure from r²SCAN+rVV10. Spin–orbit coupling, phonons and the ions' screening are left out."], "structure": {"cell": {"a": 10.767}, "sites": [["Cs", "8c", 0.25, 0.25, 0.25], ["Na", "4a", 0, 0, 0], ["Bi", "4b", 0.5, 0.5, 0.5], ["Cl", "24e", 0.2502, 0, 0]], "relaxed_in": "r²SCAN+rVV10", "starting_structure": "a measured one from the Crystallography Open Database"}, "values": {"optical_gap_by_G₀W₀_and_the_Bethe–Salpeter_equation_in_eV": "5.13 (estimated for the indirect exciton, with the direct one at 5.34 eV)", "energy_of_the_lowest_direct_exciton_by_G₀W₀_and_the_Bethe–Salpeter_equation_in_eV": 5.34, "excess_of_the_least_direct_gap_over_the_band_gap_by_G₀W₀_before_the_exciton_in_eV": 0.21, "binding_energy_of_the_exciton_that_the_optical_gap_counts_in_eV": 1.03, "band_gap_by_G₀W₀_before_the_exciton_in_eV": 6.16, "is_found_to_have_a_dark_or_weak_lowest_exciton_with_no_bright_line_within_0.4_eV_(counted_as_no_if_its_brightness_isn't_calculated)": false}, "notes_on_the_results": {"notes": ["Band gap by G₀W₀: 6.16 eV, indirect, from W to L. The least direct gap is 6.37 eV, at L.", "On r²SCAN's bands, all moved by one shift, the equation binds the lowest singlet exciton by 1.08 eV below the least direct gap, with an electronic permittivity of 2.71 in the random-phase approximation, after numerical corrections to the 1.02 and 1.01 eV that meshes of 32 and 64 k-points give. On G₀W₀'s own levels, by a run on a coarse mesh, that becomes 1.03 eV.", "The lowest singlet (3 states alike) is bright.", "Optical gap: 5.13 eV, with a numerical error of about 0.11 eV. That is an estimate of the indirect exciton's energy. Only the direct exciton is calculated, which lies at 5.34 eV, and the indirect one is taken to be bound as strongly. A compact exciton gains less from an indirect gap, so the real edge may lie somewhat higher. Light makes an indirect exciton only with a phonon, so absorption begins weakly.", "Spin–orbit coupling narrows r²SCAN's gap by 0.99 eV, which isn't included."], "on_the_method": {"caveats": ["Optical gap: 5.13 eV, with a numerical error of about 0.11 eV. That is an estimate of the indirect exciton's energy."], "uncertainty_of_the_calculation": {"optical gap": "0.11 eV"}}}, "run_times": {"this_calculation": ["G₀W₀@r²SCAN quasiparticle energies with their ground state, 5 runs (10 atoms): from 9 s (1 k-point, 751 bands, 100 eV screening cutoff) to 28 s (1 k-point, 1,548 bands, 165 eV screening cutoff) on 4 vCPUs (AMD EPYC), summing to 90 s.", "G₀W₀@r²SCAN quasiparticle energies with their ground state (10 atoms, 1 k-point, 3,016 bands, 260 eV screening cutoff): 31 s on 16 vCPUs (Intel Xeon).", "r²SCAN+rVV10 single point with band energies (10 atoms, 3×3×3 k-mesh, bands at 1 k-point): 4 s on 4 vCPUs (AMD EPYC).", "r²SCAN single point, 2 runs (10 atoms): 4 s (3×3×3 k-mesh) and 4 s (5×5×5 k-mesh) on 4 vCPUs (AMD EPYC).", "r²SCAN single point with band energies, 5 runs (10 atoms): from 6 s (3×3×3 k-mesh, bands at 22 k-points) to 12 s (5×5×5 k-mesh, bands at 53 k-points) on 4 vCPUs (AMD EPYC), summing to 40 s.", "r²SCAN DFPT permittivity and Born charges with their ground state (10 atoms, 4×4×4 k-mesh): 23 s on 16 vCPUs (Intel Xeon).", "BSE@r²SCAN singlet and triplet excitons with their ground state and RPA screening, 4 runs (10 atoms): from 16 s (32 k-points, 18 valence and 10 conduction bands, 251 empty bands in the screening, 50 eV screening cutoff) to 1.7 min (32 k-points, 25 valence and 25 conduction bands, 818 empty bands in the screening, 110 eV screening cutoff) on 16 vCPUs, summing to 3.0 min.", "BSE@G₀W₀@r²SCAN singlet exciton with its quasiparticle energies and ground state (10 atoms, 32 k-points, 18 valence and 10 conduction bands, 709 empty bands in the screening, 100 eV screening cutoff): 3.5 min on 16 vCPUs (Intel Xeon).", "r²SCAN+SOC single point with band energies (10 atoms, 3×3×3 k-mesh, with a search for the band edges over many further k-points): 10 s on 16 vCPUs (Intel Xeon).", "Together these used 2.2 vCPU-hours."]}}